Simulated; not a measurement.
{"formula": "CaLa9Sn2", "space_group": "P4/mmm", "property": "magnetic ground state among collinear orders", "method": {"name": "r²SCAN", "program": "dft", "known_error": "On metals with no moment on V to Ni or in an f shell in our tests, it told rightly whether a magnet has a net moment or is an antiferromagnet in 4 of 7, gave moments to 7 of 18 that have no magnetic order, and made weak magnets' moments several times too large. Its competing phases and elements may have used any of our builds. Put on one zero, their energies agreed within 0.13 meV per atom in nine of ten, but about one magnetic run in fifty ended in another state."}, "notes": ["The moments are spins alone, and a site's is that within a sphere whose radius is about 0.4 of its atom's shortest bond.", "A label such as La1 counts that element's sites, in the structure's order.", "The values with spin–orbit coupling rest on a further run, with no atom moved and the spins started along c. All the others leave it out.", "r²SCAN can give a metal moments that are too large, or that the real one lacks, and can choose the wrong order."], "caution": "Some of these results are doubtful; see the notes after them.", "structure": {"cell": {"a": 5.113, "c": 15.798}, "sites": [["Ca", "1a", 0, 0, 0], ["La", "1c", 0.5, 0.5, 0], ["La", "2e", 0, 0.5, 0.5], ["La", "2h", 0.5, 0.5, 0.3396], ["La", "4i", 0, 0.5, 0.1854], ["Sn", "2g", 0, 0, 0.3414]], "relaxed_in": "r²SCAN", "starting_structure": "a calculated one from the Alexandria database"}, "values": {"magnetic_order": "antiferromagnetic", "kind_of_order_is_decided_in_this_method": true, "net_moment_μB_per_formula_unit": 0.0, "site_moments_μB": {"Ca": [0.12, -0.12], "La1": [0.55, -0.55], "La3": [0.31, -0.31], "La4": [0.05, -0.05], "Sn": [0.05, -0.05]}, "with_spin_orbit": {"sizes_of_spin_moments_μB": {"La": {"from": 0.0, "to": 0.53}}}, "without_it_on_the_same_k_points": {"sizes_of_spin_moments_μB": {"La": {"from": 0.0, "to": 0.53}}}, "list_of_orders": [{"order": "the ground state's order (spins opposed in all of the La3–La3 pairs at 5.07 Å, none of the La1–La1 pairs at 5.11 Å, none of the La3–La3 pairs at 5.11 Å and all of the La1–La3 pairs at 5.37 Å)", "energy_meV_per_magnetic_atom": -4.7}, {"order": "spins opposed in none of the La3–La3 pairs at 5.07 Å, none of the La1–La1 pairs at 5.11 Å, none of the La3–La3 pairs at 5.11 Å and all of the La1–La3 pairs at 5.37 Å", "energy_meV_per_magnetic_atom": 0}, {"order": "spins opposed in none of the La3–La3 pairs at 5.07 Å, all of the La1–La1 pairs at 5.11 Å, all of the La3–La3 pairs at 5.11 Å and none of the La1–La3 pairs at 5.37 Å", "energy_meV_per_magnetic_atom": 3.1}]}, "ground_state": {"method": "r²SCAN", "program": "dft", "energy_above_hull_meV_per_atom": 52}, "notes_on_the_results": {"notes": ["By their coarse meshes of k-points, the list's energies can be several meV off.", "Spins are opposed in all of the La3–La3 pairs at 5.07 Å and in none of the La1–La1 pairs at 5.11 Å. The spins form alternating (001) layers, 5.1 to 5.4 Å apart.", "This is the lowest state found from 14 collinear starts. The list's distances and energies, per magnetic atom, are from rougher runs with fewer k-points, on the structure relaxed from parallel spins. With the full k-points, and relaxed only where that promised a gain, this state lies 4.5 meV per magnetic atom below the state that parallel spins led to. Relaxing this order promised next to no gain, so its structure is the one to which the parallel start relaxed. Some spins of a parallel start turned over by themselves, so there is no relaxed parallel state to compare with. The list leaves out further states, from +8.0 up. The atoms that count as magnetic here are 1/3 of the La."]}}